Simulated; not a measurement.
{"formula": "AgMg2InTe4", "space_group": "I-42m", "property": "point defect", "of": {"defect": "Mg on In's site"}, "method": {"name": "DD-RSH-CAM supercell at one k-point, with the atoms held where r²SCAN+rVV10 left them after a search in PBEsol, and corrected for its size", "program": "VASP 6.6.1, with our DFT code for the band gap and the permittivities, and pydefect 0.10.1 for the correction", "known_error": "This sort of defect wasn't checked systematically, but donors' levels deeper than 0.1 eV were 0.4 eV from measured ones on average, and anion vacancies' 0.2 eV."}, "notes": ["Charges from +1 to −1 were calculated, in a supercell of 48 atoms whose images lie 12.1 Å apart. There, at one mean-value k-point, away from Γ, VASP relaxed seven defect structures with PBEsol, and then, with r²SCAN+rVV10, the best at each charge that the defect held. A relaxation stops, often at its first step in the second functional, once it is predicted to gain under 4 meV more in the first or 8 meV in the second, and that gain is counted. One that runs out of steps may have up to 50 meV left. The size correction (after Kumagai and Oba) uses a static permittivity of 8.8 to 9.1 by axis.", "The remaining notes are on the crystal's structure and ground state.", "r²SCAN+rVV10 puts Cu's and Ag's filled d levels too high, so such a compound's gap is typically 0.6 to 1.1 eV too narrow, and can close.", "With spin–orbit coupling a gap in r²SCAN+rVV10 is usually too narrow, so it needn't be nearer the real one than the gap without."], "caution": "Some of these results are doubtful; see the notes after them.", "values": {"stable_charges": null, "transition_levels": null}, "structure": {"cell": {"a": 6.484, "c": 12.718}, "sites": [["Ag", "2a", 0, 0, 0], ["Mg", "4d", 0, 0.5, 0.25], ["In", "2b", 0, 0, 0.5], ["Te", "8i", 0.2496, 0.2496, 0.1259]], "relaxed_in": "r²SCAN+rVV10", "starting_structure": "a calculated one from the Alexandria database"}, "ground_state": {"method": "r²SCAN+rVV10", "program": "our DFT code", "energy_above_hull_meV_per_atom": 9, "magnetic_order": "none"}, "notes_on_the_results": {"notes": ["VASP then ran DD-RSH-CAM on two of the defect's structures and on the perfect cell, with the atoms held. Those are the states that were stable in r²SCAN or might become so, and the hybrid hasn't tested any other charge. The valence-band top is the perfect cell's highest level, moved by r²SCAN's step from its k-point to the true top, and the gap of 2.5 eV is DD-RSH-CAM's by our DFT code. These values leave out spin–orbit coupling, which narrows the ground state's gap by 0.22 eV. DD-RSH-CAM's share of exact exchange falls from 100% at short range to 15% at long range, which is the inverse of the crystal's electronic permittivity, and is half way between at 0.4 Å.", "Its levels in DD-RSH-CAM aren't settled, since at a charge of 0 a carrier has a wide orbital, which in so small a cell gains up to 0.2 eV too much by exchange with itself.", "Counting from the valence-band top, the study from r²SCAN+rVV10's energies, in HSE06's gap of 2.1 eV, has (0/−1) shallow, about 0.15 eV from the valence-band top by a hydrogen-like model.", "These further numbers aren't settled. By DD-RSH-CAM's own states, at 0 and −1, (0/−1) lies 0.40 eV above the valence-band top. The energy of so spread a hole depends on the cell. At its one k-point, the perfect crystal's highest filled level lies 0.07 eV below the valence-band top, and the hole gains up to 0.23 eV by exchange with itself."]}, "run_times": {"this_property": ["Our DFT code, r²SCAN DFPT permittivity and Born charges with their ground state (8 atoms, 75 k-points, 7×7×7 k-mesh for the density and further k-points of its own for the field's response): 47 s on 16 vCPUs (AMD EPYC).", "Our DFT code, RPA@r²SCAN dielectric matrix at one q-point with its ground state (8 atoms, 4 k-points, 1,115 empty bands, 150 eV screening cutoff): 26 s on 16 vCPUs (AMD EPYC).", "Our DFT code, DD-RSH-CAM single point (8 atoms, 32 k-points): 41 s on 16 vCPUs (AMD EPYC).", "Our DFT code, DD-RSH-CAM's screened stand-in single point with band energies (8 atoms, 32 k-points, bands at 1 k-point): 56 s on 16 vCPUs (AMD EPYC).", "Our DFT code, r²SCAN single point, 2 runs (8 atoms): 8 s (32 k-points) and 9 s (147 k-points) on 4 vCPUs.", "Our DFT code, r²SCAN single point with band energies, 3 runs (8 atoms): from 5 s (32 k-points, bands at 3 k-points) to 9 s (32 k-points, bands at 39 k-points) on 4 vCPUs, summing to 22 s.", "Our DFT code, HSE06 single point with band energies (8 atoms, 32 k-points, bands at 1 k-point): 38 s on 16 vCPUs (AMD EPYC).", "Our DFT code, r²SCAN DFPT Γ-point phonons, permittivity and Born charges with their ground state (8 atoms, 75 k-points, 7×7×7 k-mesh for the density and further k-points of its own for the field's response): 67 s on 16 vCPUs (AMD EPYC).", "pydefect, finite-size charge corrections, 7 runs: 2 to 3 s each on 4 vCPUs, summing to 15 s.", "Its runs, timed or not, include those on the perfect crystal, and the semilocal search for the defect's structures."]}}